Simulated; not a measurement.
{"formula": "Ca2BiO2(AsO4)", "space_group": "Cmc2_1", "property": "point defect", "of": {"defect": "interstitial O"}, "method": {"name": "r²SCAN supercell at one k-point, searched from several starting structures in PBEsol, corrected for its size, and set against HSE06's band edges", "program": "VASP 6.6.1, with our DFT code for the band edges and the permittivity, and pydefect 0.10.1 for the correction", "known_error": "This sort of defect wasn't checked systematically, but donors' levels deeper than 0.1 eV were 0.4 eV from measured ones on average, and anion vacancies' 0.6 eV; formation energies were 0.5 eV off for Schottky and Frenkel pairs, nearly all in halides, and a like calculation of neutral oxygen vacancies was 0.8 eV off."}, "notes": ["Charges from +2 to −2 were calculated, in a supercell of 80 atoms whose images lie 10.5 Å apart. There, at one mean-value k-point, away from Γ, VASP relaxed 16 defect structures with PBEsol, and then, with r²SCAN, the best at each charge that the defect held. A relaxation stops, often at its first step in the second functional, once it is predicted to gain under 4 meV more in the first or 8 meV in the second, and that gain is counted. One that runs out of steps may have up to 50 meV left. The size correction (after Kumagai and Oba) uses a static permittivity of 9.8 to 14.9 by axis.", "The remaining notes are on the crystal's structure and ground state.", "With spin–orbit coupling a gap in r²SCAN is usually too narrow, so it needn't be nearer the real one than the gap without."], "caution": "Some of these results are doubtful; see the notes after them.", "structure": {"cell": {"a": 8.872, "b": 11.927, "c": 5.553}, "sites": [["Ca", "8b", 0.1973, 0.1061, 0], ["Bi", "4a", 0, 0.4099, 0.0096], ["As", "4a", 0, 0.1821, 0.4561], ["O", "4a", 0, 0.0522, 0.3276], ["O", "4a", 0, 0.1823, 0.7599], ["O", "8b", 0.1523, 0.4977, 0.7498], ["O", "8b", 0.1566, 0.2447, 0.344]], "relaxed_in": "r²SCAN", "starting_structure": "a measured one from the Crystallography Open Database"}, "values": {"host_band_gap_eV": 4.53, "stable_charges": [1, 0, -2], "further_charges_may_be_stable": true, "transition_levels": [{"charges": "+1/0", "above_valence_band_eV": 0.63, "below_conduction_band_eV": 3.9}, {"charges": "0/-2", "above_valence_band_eV": 1.71, "below_conduction_band_eV": 2.81}], "formation_energy_with_fermi_level_at_valence_band_top_eV": {"+1": 1.67, "0": 2.3, "-1": 4.2, "-2": 5.73}, "formation_energy_with_fermi_level_in_mid_gap_eV": 1.2, "growth_for_these_energies": {"favours_the_defect": "most", "chemical_potentials_from_elements_at_0_K_eV": {"O": -1.1}, "in_equilibrium_with": ["O₂ gas at 1000 K and 1 bar"]}, "opposite_growth": {"chemical_potentials_from_elements_at_0_K_eV": {"O": -2.41}, "in_equilibrium_with": ["elemental Bi", "solid Ca₃(AsO₄)₂ from the Materials Project", "solid CaO from the Materials Project"], "adds_to_formation_energy_eV": 1.31}, "unpaired_electrons": {"+1": 1, "0": 0, "-2": 0}}, "ground_state": {"method": "r²SCAN", "program": "our DFT code", "energy_above_hull_meV_per_atom": 0, "magnetic_order": "none"}, "notes_on_the_results": {"notes": ["Aligned by the mean electrostatic potential, HSE06's valence-band top lies 0.47 eV below r²SCAN's, and its conduction-band bottom 0.28 eV above r²SCAN's, whose gap is 3.78 eV with the supercell's settings. These values leave out spin–orbit coupling, which narrows the ground state's gap by 0.35 eV. Unless it is said below, a deep level stays put while those edges move, so its depth changes by that edge's shift.", "The level (0/−2) takes more than one electron at once (negative U), and there the charge −1 lies 0.19 eV higher. It isn't clear whether one of its orbitals shifts with a band edge from r²SCAN to HSE06, which leaves its level (+2/+1) unsettled.", "At a charge of −2, it has 1 As at 1.84 Å, 2 Ca at 2.43 Å and 1 Bi at 2.52 Å. At a charge of 0, it has 1 O at 1.46 Å. At a charge of +1, with one unpaired electron and 53% of the atoms' spin on two O, it has 1 O at 1.40 Å. At a charge of +2, it has 1 O at 1.41 Å.", "From its element at 0 K, whatever else that would form, it costs 1.10 eV less.", "At a charge of 0 the defect can capture an electron from the conduction-band bottom, which frees 2.63 eV. Its luminescence isn't settled, since with the atoms held the charge of −1 didn't stay on the defect, so these numbers are only for information. The atoms then rearrange, by 20.3 amu^½ Å in mass-weighted distance, and give 3.22 eV to phonons, which is more than that, so it gives off no light. Of that relaxation, 0.23 eV is the correction for the cell's size, mostly for the ions' polarisation beyond it. The motion and its forces are only those within the cell. An atom moves by 1.5 Å or more, so that distance is too long if a like site lies nearer. By the forces that set off that motion, the phonons' mean energy is 8 meV, and so the Huang–Rhys factor is 379. The two states' parabolas cross 0.03 eV up, which is the classical barrier to capture without light. Any error in HSE06's gap passes into these energies. This capture is at the level (0/−1), 1.90 eV above the valence-band top and 2.63 eV below the conduction-band bottom. That isn't among the levels above, since the state at a charge of −1 misses being stable by 0.19 eV where it comes nearest. In that state, with one unpaired electron and 88% of the atoms' spin on two O, it has 1 As at 1.90 Å, 1 O at 2.20 Å, 1 Bi at 2.48 Å and 2 Ca at 2.57 Å.", "At a charge of +2, but for the move of the valence-band top to HSE06's, holes are bound hardly more deeply than in the perfect crystal, if at all, and may lie on the host. So that charge isn't counted. Whether a charge more positive than +1 is stable isn't known, since that turns on an energy that this method can't give.", "These numbers aren't settled, and are only for information. With the Fermi level at the valence-band top, the formation energy came out at 1.52 eV at a charge of +2. Counted from the valence-band top, the runs put the level (+2/+1) at 0.16 eV.", "O₂ is taken as no richer than at 1000 K and 1 bar, and all else is at 0 K. With the Fermi level less than 1.66 eV below the conduction-band bottom its energy is below zero, so it would form until it had pushed the Fermi level back.", "By this method, the last hole at a charge of +1 is bound hardly more deeply, if at all, than one that traps itself in the perfect crystal, which gains 0.53 eV with its self-interaction avoided. So it may belong or pass to the host, and that charge may not be stable. Each charge's spin was chosen at a k-point that splits degenerate levels, and in PBEsol unless another came close there, so a higher one may be the true one. Only its likeliest places were calculated, so a lower one may have been missed. Only the nearest neighbours are listed, so longer bonds may be left out. In such a compound of Bi, HSE06's gap may be too wide as well as too narrow, and the levels' depths err with it. The edges' error also passes into the formation energies of charged states, and of those with a shallow or localised carrier.", "The remaining notes are on the crystal's structure and ground state.", "Without spin–orbit coupling, a wide gap in r²SCAN of an oxide of Bi is typically within about 10% of the measured edge of absorption."]}, "run_times": {"this_property": ["Our DFT code, r²SCAN single point (20 atoms, 36 k-points): 14 s on 4 vCPUs (AMD EPYC).", "Our DFT code, HSE06 single point with band energies (20 atoms, 36 k-points, bands at 2 k-points): 82 s on 16 vCPUs (AMD EPYC).", "Our DFT code, r²SCAN single point with band energies (20 atoms, 64 k-points, bands at 4 k-points): 23 s on 4 vCPUs (AMD EPYC).", "Our DFT code, r²SCAN DFPT Γ-point phonons, permittivity and Born charges with their ground state (20 atoms, 36 k-points, further k-points of its own for the field's response): 98 s on 4 vCPUs (AMD EPYC 9R45).", "pydefect, finite-size charge corrections, 17 runs: 2 to 4 s each on 4 vCPUs, summing to 45 s.", "Its runs, timed or not, include those on the perfect crystal, and any on an element, but not those behind its hull of competing phases."]}}